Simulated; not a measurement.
{"formula": "Ni4Ir2GaSi", "space_group": "P-4m2", "property": "optical response and colour of a metal", "method": {"name": "r²SCAN", "program": "dft", "known_error": "In our tests on 21 metals, its reflectance near 633 nm missed the measured one by 4 percentage points in the median, but by 19 to 28 in copper, TiN and AuAl₂, and in an earlier test by 38 in VN."}, "notes": ["The spectrum is that of independent particles, without local fields or spin–orbit coupling. The free electrons' damping isn't calculated, but taken as 0.1 eV. The transitions between bands are smeared by 0.1 eV, and their lifetimes, which would smooth peaks and dips, are left out.", "A reflectance is a flat surface's at normal incidence, and the colour is that of its mirror reflection in daylight. They and ε are means over polarisations. The film is free-standing and has that mean ε, and the sunlight is AM1.5G. The sphere is far smaller than the wavelength, and a value for a range is a mean over photon energy.", "These are the figures of the magnetic order that is given, and can change much with that order. The plasma energy and colour can be far off if the moments are false.", "The lowest plasmon is taken as the first energy at which ε₁ rises through zero with an ε₂ under 2, or under 5 if that zero is sharp. The strongest peak of energy loss can lie far higher. Over 8 eV ε₁ often grazes zero, so the plasmon can be many eV wide, and another zero could have counted. Its energy hasn't been tested against measurement.", "The remaining notes are on the crystal's structure and ground state.", "r²SCAN can give a metal moments that are too large, or that the real one lacks, and can choose the wrong order."], "caution": "The crystal's structure or ground state is in some doubt; see the notes after the results.", "structure": {"cell": {"a": 3.778, "c": 6.749}, "sites": [["Ni", "1a", 0, 0, 0], ["Ni", "1c", 0.5, 0.5, 0.5], ["Ni", "2g", 0, 0.5, 0.2603], ["Ir", "2g", 0, 0.5, 0.736], ["Ga", "1b", 0.5, 0.5, 0], ["Si", "1d", 0, 0, 0.5]], "relaxed_in": "r²SCAN", "starting_structure": "a calculated one from the Open Quantum Materials Database"}, "values": {"unscreened_plasma_energy_of_free_electrons_eV": 4.45, "least_unscreened_plasma_energy_over_polarisations_eV": 3.93, "polarisation_of_plasmon_and_onset": "along c", "lowest_plasmon_eV": 18.48, "interband_onset_eV": null, "reflectance_percent": {"450 nm": 59, "550 nm": 60, "633 nm": 62, "650 nm": 61}, "permittivity_at_633_nm": {"ε1": -4.1, "ε2": 28}, "interband_ε2": {"0.5 eV": 50, "0.75 eV": 38, "1 eV": 38, "1.25 eV": 37, "1.5 eV": 32, "2 eV": 27, "3 eV": 13, "5 eV": 6.8}, "plasmonic_quality_−ε1/ε2_at_633_nm": 0.15, "colour_CIELAB": {"L*": 82, "a*": 0, "b*": 2, "C*": 2}, "sunlight_absorbed_by_an_opaque_piece_percent": 37, "daylight_through_a_10_nm_film_percent": 18, "width_of_hyperbolic_range_eV": 0.0, "absorption_of_a_small_sphere_in_water_um2_per_um3": {"400 to 700 nm": 14, "700 to 1350 nm": 4.1}, "mean_interband_ε2_from_800_to_2500_nm": 38}, "ground_state": {"method": "r²SCAN", "program": "dft", "energy_above_hull_meV_per_atom": 45, "magnetic_order": "ferromagnetic"}, "notes_on_the_results": {"notes": ["The free electrons' plasma energy is 4.45 eV (3.9 across c and 5.3 along c). The plasmon is given for light polarised along c, where the crystal conducts best. That polarisation's ε₁ first rises through zero at 5.28 eV, but with an ε₂ of 6.9 that is too damped to count as a plasmon. The lowest zero that is sharp, or has little loss, is the plasmon at 18.48 eV.", "For light polarised along c, the ε₂ of the transitions between bands is already over 1 at 0.3 eV, the lowest energy that is looked at, so no onset is given. A clear window, in which it stays under 1 just above the plasmon, is looked for only where the plasmon lies under 5 eV.", "At 633 nm, depending on the polarisation, it reflects 60% across c and 65% along c, a contrast of 5 points.", "The absorption of a small sphere of it in water has no strong, clear peak between 0.5 and 5 eV, but rises to 61 μm² per μm³ by 5 eV. The sphere's plasmon needs ε₁ near −3.5 and a small ε₂.", "From 7.16 eV to 7.96 eV, ε₁ is negative for one polarisation and positive for another, and that is the widest of several such stretches. But to count as hyperbolic it has to be larger in size than ε₂ in both, and no such range is 0.05 eV wide. Within that stretch it comes nearest at 7.49 eV, where ε is 0.74 + 7.1i across c and −0.77 + 7.3i along c.", "The remaining notes are on the crystal's structure and ground state.", "The crystal's relaxation moved far from the starting structure."]}, "run_times": {"this_property": ["r²SCAN single point with independent-particle optics (8 atoms, 1,024 k-points, 127 bands, k·p interpolation between the k-points, spin-polarised): 5.6 min on 4 vCPUs (AMD EPYC)."]}}